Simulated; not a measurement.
{"formula": "CoFe2O4", "space_group": "Fd-3m", "property": "Bader charges", "method": {"name": "r²SCAN+U (U = 2.3 eV on Co and 2.5 eV on Fe), with Bader's analysis of the density", "program": "our DFT code", "known_error": "In our tests on over 100 crystals, our DFT code's and VASP's mean charges of an element differed by 0.01 e in the median, and by about 0.3 e at most, in perchlorates, where our DFT code's match a calculation with all the electrons."}, "notes": ["A Bader charge is not an oxidation state: in a salt it's usually smaller, and in an alloy it also counts how the atoms share the space.", "Our own script averages the atoms' charges, and gives any maximum of the density on a bond between two like atoms of a non-metal or metalloid to those atoms.", "The remaining notes are on the crystal's structure and ground state.", "In our tests on oxides, the gap in r²SCAN with a U missed measured ones by 0.5 eV on average, and was about as often too wide as too narrow.", "r²SCAN+U can choose the wrong magnetic order, or give one to a crystal that really has none."], "caution": "The crystal's structure or ground state is in some doubt; see the notes after the results.", "values": {"mean_charges_e": {"Co": 1.38, "Fe": 1.91, "O": -1.3}, "mean_basin_volumes_Å3": {"Co": 11.2, "Fe": 7.5, "O": 12.3}}, "structure": {"origin_choice": 2, "cell": {"a": 8.453}, "sites": [["Co", "8a", 0.125, 0.125, 0.125], ["Fe", "16d", 0.5, 0.5, 0.5], ["O", "32e", 0.2598, 0.2598, 0.2598]], "relaxed_in": "r²SCAN+U (U = 2.3 eV on Co and 2.5 eV on Fe)", "starting_structure": "a calculated one from the Materials Project"}, "ground_state": {"method": "r²SCAN+U", "program": "our DFT code", "energy_above_hull_meV_per_atom": 11, "magnetic_order": "ferrimagnetic"}, "notes_on_the_results": {"notes": ["The remaining notes are on the crystal's structure and ground state.", "The crystal lies 11 meV per atom above another structure of this formula, one from the Materials Project in space group Imma."]}, "run_times": {"this_property": ["Our DFT code, r²SCAN+U single point with Bader charges (14 atoms, 7×7×7 k-mesh, spin-polarised): 17 s on 4 vCPUs (AMD EPYC)."]}}